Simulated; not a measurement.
{"formula": "MgGaCrO4", "space_group": "P4_122", "property": "magnetic ground state among collinear orders", "method": {"name": "r²SCAN+U (U = 1 eV on Cr)", "program": "dft", "known_error": "On oxides and halides with a U in our tests, it told rightly whether a magnet has a net moment or is an antiferromagnet in 158 of 184, missed measured ordered moments by 0.3 μB on average, and gave an order to 10 of 11 that really have none. Its competing phases and elements may have used any of our builds. Put on one zero, their energies agreed within 0.13 meV per atom in nine of ten, but about one magnetic run in fifty ended in another state."}, "notes": ["The moments are spins alone, and a site's is that within a sphere whose radius is about 0.4 of its atom's shortest bond.", "In our tests on oxides, the gap in r²SCAN with a U missed measured ones by 0.5 eV on average, and was about as often too wide as too narrow."], "caution": "Some of these results are doubtful; see the notes after them.", "values": {"magnetic_order": "antiferromagnetic", "kind_of_order_is_decided_in_this_method": true, "net_moment_μB_per_formula_unit": 0.0, "site_moments_μB": {"Cr": [2.45, -2.45]}, "list_of_orders": [{"order": "the ground state's order (spins opposed in all of the Cr–Cr pairs at 2.96 Å, 1/4 at 5.11 Å and all at 5.91 Å)", "energy_meV_per_magnetic_atom": -7.0}, {"order": "spins opposed in all of the Cr–Cr pairs at 2.96 Å, half at 5.11 Å and none at 5.91 Å", "energy_meV_per_magnetic_atom": -6.6}, {"order": "spins opposed in half of the Cr–Cr pairs at 2.96 Å, half at 5.11 Å and all at 5.91 Å", "energy_meV_per_magnetic_atom": -4.2}, {"order": "spins opposed in half of the Cr–Cr pairs at 2.96 Å, 3/4 at 5.11 Å and none at 5.91 Å", "energy_meV_per_magnetic_atom": -3.9}, {"order": "parallel spins", "energy_meV_per_magnetic_atom": 0}]}, "structure": {"cell": {"a": 5.909, "c": 8.326}, "sites": [["Mg", "4c", 0.2492, 0.2492, 0.375], ["Ga", "4a", 0, 0.2498, 0], ["Cr", "4b", 0.5, 0.2518, 0], ["O", "8d", 0.0234, 0.2495, 0.7613], ["O", "8d", 0.2485, 0.4775, 0.9898]], "relaxed_in": "r²SCAN+U (U = 1 eV on Cr)", "starting_structure": "a calculated one from the Open Quantum Materials Database"}, "ground_state": {"method": "r²SCAN+U", "program": "dft", "energy_above_hull_meV_per_atom": 22}, "notes_on_the_results": {"notes": ["By their coarse meshes of k-points, the list's energies can be several meV off.", "The crystal lies 22 meV per atom above another structure of this formula, one from OQMD in space group P4_122 too but with its atoms arranged differently.", "Spins are opposed in all of the Cr–Cr pairs at 2.94 Å.", "This is the lowest state found from eight collinear starts. The list's distances and energies, per Cr, are from rougher runs with fewer k-points, on the structure relaxed from parallel spins. With the two compared states relaxed and with the full k-points, this state lies 10.4 meV per Cr below parallel spins. The list leaves out further states, from −3.6 up."]}}